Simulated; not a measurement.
{"material": "amorphous SiO₂/largely crystalline HfO₂ with an oxide layer of Nb, at 3.6×10¹⁴ cations/cm²", "family": "thinner and thicker dipole layers between amorphous silica and largely crystalline hafnia", "design": {"dopant": "Nb", "codopant": null, "share": 50, "cations": 4}, "added_cations_1e14_per_cm2": {"Nb": 3.63}, "method": "Learned potentials made this structure. NEP89 quenched the two films, and PET-MAD relaxed them, and then, with every mass set to 25 u, melted the middle of the stack at 5000 K, held it at 3200 K for 4.5 ps, cooled it to 1400 K in 9 ps and then to 100 K, and relaxed it. r²SCAN at 500 eV (PAW, Γ point, dipole correction) then relaxed it for up to 12 steps, towards 0.12 eV/Å. Atoms tagged 0 stayed where the potentials put them, and those tagged 2 moved as one body. The undoped stacks' and crystalline oxides' values were calculated beforehand in the DFT code, with the same PAW files. A threshold shift is the vacuum step of a blank, which is the same stack with a layer of HfO₂, less this stack's. The blank's layer has as many cations as this one. What HSE06 adds to the blank is taken from a blank with eight. No cell was tested for whether bonds still join the silica to the hafnia.", "check_against_measurements": "At this dose the method failed its check. With La, Al and Y, mean shifts from the blank were 0.165 V off, where predicting no shift gives 0.166, though the three came out in the measured order. From the stack with no layer, which wasn't the check's zero, they were 0.05 V off. The measured values were interpolated or scaled from other doses, and the other elements and quantities are unchecked at this one. No measured shift was compared for Nb.", "limits": "There is no silicon channel, gate metal or fixed charge, and the layer was put at the interface by hand. The potentials have no explicit long-range electrostatics. PET-MAD's energies favour large dipoles more than r²SCAN's do, so it probably exaggerates differences between layers. The slab's free faces can set its gap. The melt's height is fixed by an assumed volume for each oxide, which the added thickness mostly repeats.", "note": "This is one small glass. Its step scatters from glass to glass by 0.6 to 1.2 V, depending on the layer, so only the mean of many is a prediction. A state's shares are as the DFT code divides it among the atoms, and another division would give other shares.", "zero_of_the_shifts": "The blank only adds HfO₂ to HfO₂, which should shift nothing, yet its vacuum step lies 0.21 ± 0.05 V from that of the stack with no layer, for an unknown cause. So the zero of these shifts is unsure by about that much, and those from the blank were mostly more negative than the measured ones.", "threshold_shift_of_all_cells_V": {"mean": -0.245, "standard_error": 0.067, "cells": 128, "mean_from_the_stack_with_no_layer": -0.032}, "r2SCAN": {"vacuum_step_hafnia_less_silica_eV": -1.123, "slab_gap_eV": 2.355, "highest_filled_state_shares": {"O": 0.96, "Si": 0.0, "Hf": 0.04, "Nb": 0.0}, "lowest_empty_state_shares": {"O": 0.31, "Si": 0.0, "Hf": 0.07, "Nb": 0.62}, "threshold_shift_V": -0.609, "largest_force_left_eV_per_angstrom": 0.112, "dopants": {"Nb": {"effective_coordination_number": 5.19, "oxygen_bond_angstrom": 1.967, "share_of_its_oxygens_on_Si": 0.19, "share_of_its_oxygens_on_Hf": 0.81}}, "Si_O_Si_bridges": 44, "oxygens_on_one_Si": 8, "O_O_bonds": 0}, "structure_from_the_learned_potentials": {"cell_angstrom": [10.5, 10.5, 28.0], "elements": "O O O O Si O O Si Si Si O O Si O O O O Si Si O O O O O Si Si O Si O O O O O Si Si Si O Si Si Si Si O O O O O O Si O O O O O O O O O O Si Si Si O O Si O O Si O O O Si O O O O O Hf O O Hf O O O O Hf O O O O O O O Hf O Hf O Hf O O Hf O O Hf Hf Hf Hf O Hf Hf O O Hf O O Hf O O O O O O Hf Hf O Hf O O O O O Hf Hf Hf O O Hf O Hf O O Hf O O O Nb Nb O O O O O O O Nb Nb O O O", "tags": "10110100000110001001000101100101011111111000110110010101111011101001000121111222212212211111221112221112111221121212212121112112121222221221122211111111111111", "positions_angstrom": [[2.456, 6.288, 10.223], [8.428, 9.501, 7.323], [1.397, 2.556, 9.374], [0.495, 7.721, 12.467], [6.46, 1.243, 5.846], [6.923, 6.397, 11.628], [7.334, 5.438, 5.563], [0.918, 10.482, 6.36], [5.293, 10.36, 8.091], [8.407, 6.592, 6.022], [3.147, 2.494, 5.929], [4.784, 5.291, 9.994], [7.253, 7.934, 11.196], [2.041, 4.934, 5.9], [6.105, 4.55, 7.813], [6.341, 0.931, 7.439], [5.141, 10.365, 9.699], [0.314, 2.493, 8.173], [7.405, 8.448, 8.018], [1.578, 0.004, 9.979], [0.814, 1.424, 7.083], [8.409, 8.034, 5.191], [5.873, 8.886, 7.63], [4.028, 6.329, 12.368], [0.693, 5.272, 6.767], [3.841, 1.24, 12.402], [5.753, 4.057, 13.757], [3.574, 0.929, 5.975], [9.287, 2.164, 8.566], [5.341, 2.735, 9.523], [3.861, 0.274, 7.45], [4.312, 7.987, 10.348], [2.281, 0.068, 5.462], [0.527, 9.572, 9.145], [9.736, 8.603, 12.945], [0.274, 6.112, 12.195], [3.846, 10.149, 12.017], [1.035, 6.563, 9.557], [9.092, 1.234, 9.928], [2.967, 6.206, 13.587], [3.95, 6.458, 10.736], [7.872, 6.982, 7.514], [10.147, 10.115, 5.412], [5.003, 0.852, 5.176], [5.284, 1.779, 11.878], [0.537, 8.08, 9.693], [0.218, 3.897, 7.432], [6.318, 2.375, 10.783], [2.482, 1.838, 11.684], [9.927, 5.966, 5.996], [1.153, 6.205, 7.995], [6.164, 8.988, 11.788], [7.592, 0.254, 5.186], [9.984, 10.155, 13.273], [3.555, 4.084, 7.94], [7.559, 1.35, 10.428], [8.19, 1.062, 15.582], [3.04, 6.31, 16.963], [1.329, 1.495, 10.609], [6.264, 4.364, 6.181], [4.832, 9.39, 10.973], [9.571, 10.236, 9.484], [0.073, 5.755, 10.617], [4.898, 4.13, 8.854], [10.242, 1.638, 11.053], [6.743, 2.852, 5.732], [3.355, 4.049, 6.314], [1.615, 5.557, 12.921], [0.94, 9.397, 7.564], [4.732, 4.597, 5.626], [8.635, 9.6, 5.714], [7.414, 8.259, 9.621], [4.609, 9.606, 21.008], [1.108, 9.654, 15.846], [8.798, 7.72, 19.22], [0.744, 6.615, 15.571], [9.171, 6.048, 15.033], [7.378, 0.86, 22.768], [2.08, 9.604, 20.802], [0.838, 2.606, 22.39], [7.377, 7.862, 22.78], [10.438, 4.294, 15.276], [7.377, 4.355, 22.774], [4.934, 4.36, 22.817], [10.446, 2.664, 18.832], [4.934, 7.854, 22.819], [4.613, 2.608, 21.003], [3.862, 7.818, 19.179], [9.01, 4.431, 19.146], [9.134, 2.64, 17.305], [5.167, 4.153, 16.894], [7.343, 6.163, 14.313], [6.082, 2.607, 22.397], [9.856, 9.606, 21.011], [4.385, 3.317, 15.087], [8.456, 3.259, 13.558], [4.641, 2.576, 18.369], [4.936, 0.859, 22.819], [7.329, 6.115, 20.819], [6.081, 9.606, 22.4], [5.48, 7.91, 17.354], [7.982, 4.259, 15.832], [7.51, 7.894, 17.739], [0.832, 6.107, 22.393], [7.5, 4.194, 17.703], [10.219, 6.302, 18.74], [9.181, 1.002, 19.155], [3.494, 7.856, 21.288], [6.077, 6.107, 22.4], [0.241, 1.484, 15.265], [6.626, 2.376, 18.157], [8.742, 7.858, 21.301], [4.084, 0.731, 19.093], [7.327, 9.608, 20.815], [2.16, 1.061, 16.277], [4.611, 6.108, 21.0], [10.19, 4.36, 22.821], [6.434, 9.965, 18.236], [2.131, 7.86, 22.766], [8.607, 9.41, 16.891], [9.858, 6.11, 21.007], [1.663, 4.827, 16.222], [7.91, 0.769, 17.675], [1.367, 1.588, 17.947], [3.497, 4.358, 21.285], [9.31, 8.13, 14.496], [3.322, 5.019, 14.67], [2.084, 2.609, 20.802], [6.62, 5.919, 18.234], [2.131, 4.354, 22.759], [9.707, 10.131, 15.235], [3.499, 0.857, 21.285], [8.745, 4.359, 21.3], [10.191, 0.858, 22.819], [9.86, 2.61, 21.007], [0.836, 9.604, 22.392], [3.268, 9.577, 17.03], [8.748, 0.858, 21.297], [2.131, 0.854, 22.756], [0.814, 4.567, 18.054], [4.588, 6.053, 18.233], [2.081, 6.113, 20.806], [10.188, 7.855, 22.824], [7.333, 2.612, 20.813], [9.195, 2.787, 15.137], [1.956, 7.926, 16.277], [9.45, 5.627, 12.988], [8.629, 8.388, 11.85], [4.172, 1.72, 16.624], [3.768, 1.655, 13.973], [7.001, 3.729, 11.326], [8.926, 6.444, 17.08], [2.358, 3.054, 15.807], [7.176, 4.892, 12.868], [4.545, 9.422, 18.407], [0.982, 7.608, 17.922], [2.847, 7.556, 14.525], [3.867, 4.324, 19.106]]}, "structure_after_r2SCAN": {"cell_angstrom": [10.5, 10.5, 28.0], "elements": "O O O O Si O O Si Si Si O O Si O O O O Si Si O O O O O Si Si O Si O O O O O Si Si Si O Si Si Si Si O O O O O O Si O O O O O O O O O O Si Si Si O O Si O O Si O O O Si O O O O O Hf O O Hf O O O O Hf O O O O O O O Hf O Hf O Hf O O Hf O O Hf Hf Hf Hf O Hf Hf O O Hf O O Hf O O O O O O Hf Hf O Hf O O O O O Hf Hf Hf O O Hf O Hf O O Hf O O O Nb Nb O O O O O O O Nb Nb O O O", "tags": "10110100000110001001000101100101011111111000110110010101111011101001000121111222212212211111221112221112111221121212212121112112121222221221122211111111111111", "positions_angstrom": [[2.489, 6.361, 10.209], [8.428, 9.501, 7.323], [1.396, 2.542, 9.378], [0.596, 7.611, 12.4], [6.46, 1.243, 5.846], [7.009, 6.382, 11.618], [7.334, 5.438, 5.563], [0.918, 10.482, 6.36], [5.293, 10.36, 8.091], [8.407, 6.592, 6.022], [3.147, 2.494, 5.929], [4.803, 5.296, 9.972], [7.324, 7.92, 11.192], [2.041, 4.934, 5.9], [6.105, 4.55, 7.813], [6.341, 0.931, 7.439], [5.175, 10.374, 9.704], [0.314, 2.493, 8.173], [7.405, 8.448, 8.018], [1.574, -0.02, 9.975], [0.814, 1.424, 7.083], [8.409, 8.034, 5.191], [5.873, 8.886, 7.63], [4.104, 6.311, 12.32], [0.693, 5.272, 6.767], [3.857, 1.204, 12.394], [5.89, 4.01, 13.734], [3.574, 0.929, 5.975], [9.287, 2.164, 8.566], [5.331, 2.736, 9.532], [3.861, 0.274, 7.45], [4.394, 7.99, 10.323], [2.281, 0.068, 5.462], [0.516, 9.559, 9.14], [9.866, 8.526, 12.886], [0.376, 6.006, 12.14], [3.899, 10.114, 12.019], [1.057, 6.568, 9.543], [9.09, 1.228, 9.921], [3.057, 6.122, 13.53], [3.993, 6.475, 10.702], [7.872, 6.982, 7.514], [10.147, 10.115, 5.412], [5.003, 0.852, 5.176], [5.292, 1.778, 11.882], [0.499, 8.063, 9.686], [0.218, 3.897, 7.432], [6.324, 2.364, 10.775], [2.495, 1.793, 11.677], [9.927, 5.966, 5.996], [1.153, 6.205, 7.995], [6.232, 8.973, 11.791], [7.592, 0.254, 5.186], [10.196, 10.064, 13.204], [3.555, 4.084, 7.94], [7.556, 1.333, 10.418], [8.388, 1.018, 15.497], [3.239, 6.265, 16.882], [1.33, 1.47, 10.605], [6.264, 4.364, 6.181], [4.902, 9.381, 10.972], [9.566, 10.231, 9.474], [0.143, 5.671, 10.566], [4.898, 4.13, 8.854], [10.244, 1.621, 11.046], [6.743, 2.852, 5.732], [3.355, 4.049, 6.314], [1.716, 5.448, 12.863], [0.94, 9.397, 7.564], [4.732, 4.597, 5.626], [8.635, 9.6, 5.714], [7.44, 8.26, 9.618], [4.809, 9.566, 20.928], [1.29, 9.595, 15.782], [8.989, 7.688, 19.14], [0.898, 6.575, 15.514], [9.35, 5.991, 14.987], [7.578, 0.82, 22.688], [2.28, 9.564, 20.722], [1.038, 2.566, 22.31], [7.578, 7.822, 22.7], [10.63, 4.242, 15.201], [7.578, 4.315, 22.694], [5.135, 4.32, 22.736], [10.638, 2.596, 18.758], [5.134, 7.814, 22.739], [4.813, 2.568, 20.923], [4.035, 7.786, 19.102], [9.182, 4.378, 19.073], [9.336, 2.576, 17.225], [5.357, 4.094, 16.821], [7.495, 6.091, 14.302], [6.283, 2.567, 22.317], [10.056, 9.566, 20.931], [4.538, 3.268, 15.043], [8.596, 3.224, 13.522], [4.826, 2.529, 18.288], [5.136, 0.819, 22.739], [7.529, 6.075, 20.739], [6.282, 9.566, 22.32], [5.67, 7.86, 17.306], [8.182, 4.205, 15.79], [7.708, 7.851, 17.662], [1.033, 6.067, 22.313], [7.671, 4.134, 17.642], [10.384, 6.245, 18.681], [9.359, 0.949, 19.082], [3.695, 7.817, 21.208], [6.277, 6.068, 22.32], [0.444, 1.432, 15.176], [6.806, 2.309, 18.073], [8.942, 7.818, 21.221], [4.252, 0.694, 19.019], [7.528, 9.568, 20.735], [2.354, 1.009, 16.187], [4.812, 6.069, 20.92], [10.39, 4.32, 22.741], [6.61, 9.941, 18.146], [2.331, 7.82, 22.686], [8.806, 9.37, 16.824], [10.058, 6.07, 20.927], [1.826, 4.793, 16.192], [8.103, 0.724, 17.592], [1.533, 1.51, 17.863], [3.698, 4.318, 21.205], [9.448, 8.069, 14.438], [3.445, 4.942, 14.594], [2.285, 2.569, 20.722], [6.805, 5.861, 18.166], [2.331, 4.314, 22.679], [9.907, 10.083, 15.159], [3.7, 0.817, 21.205], [8.946, 4.319, 21.22], [10.391, 0.818, 22.739], [10.06, 2.57, 20.927], [1.036, 9.564, 22.312], [3.473, 9.512, 16.947], [8.948, 0.818, 21.217], [2.331, 0.815, 22.676], [0.982, 4.506, 18.012], [4.787, 6.026, 18.169], [2.282, 6.073, 20.726], [10.389, 7.815, 22.744], [7.533, 2.573, 20.733], [9.385, 2.731, 15.071], [2.156, 7.877, 16.22], [9.552, 5.536, 12.936], [8.715, 8.358, 11.827], [4.372, 1.649, 16.55], [3.777, 1.597, 13.97], [7.039, 3.704, 11.308], [9.102, 6.395, 17.02], [2.548, 3.032, 15.862], [7.314, 4.862, 12.84], [4.736, 9.391, 18.343], [1.168, 7.513, 17.843], [2.952, 7.481, 14.458], [4.07, 4.287, 19.03]]}, "run_times": ["melt and quench of 2 cells with the learned potential PET-MAD, 64 runs (158 atoms): 1,985 to 5,702 s each on 4 vCPUs (AMD EPYC, Intel Xeon).", "r²SCAN relaxation, 128 runs (158 atoms): 85 to 743 s each on 16 vCPUs (AMD EPYC, Intel Xeon).", "HSE06 single point, 4 runs (158 atoms): 402 to 542 s each on 16 vCPUs (AMD EPYC)."]}